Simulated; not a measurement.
{"formula": "Mn4O7F", "space_group": "P2_1", "property": "band gap", "method": {"name": "HSE06, without phonons or spin–orbit coupling", "program": "dft", "known_error": "In our tests on 44 magnetic insulators of 3d metals, HSE06 missed the measured gap, mostly an edge of absorption, by 0.7 eV on average, and was usually too wide."}, "notes": ["The least direct gap is taken within one spin.", "HSE06's band edges were sought on its k-mesh, at points where the ground state's bands lie at or near their edges, and where its own levels pointed to a narrower gap. So a place that symmetry doesn't fix is usually taken from those bands, and is only rough.", "HSE06 can hold up moments and open a false gap in a compound that is really a metal, as many with one d electron or a mixed valence are.", "Coordinates of k are in the reciprocal axes of the conventional cell.", "The remaining notes are on the crystal's structure and ground state.", "r²SCAN+U can choose the wrong magnetic order, or give one to a crystal that really has none."], "caution": "The crystal's structure or ground state is in some doubt; see the notes after the results.", "structure": {"cell": {"a": 5.387, "b": 4.867, "c": 8.792, "beta": 91.43}, "sites": [["Mn", "2a", 0.0857, 0, 0.3793], ["Mn", "2a", 0.1061, 0.0115, 0.874], ["Mn", "2a", 0.3796, 0.5043, 0.8859], ["Mn", "2a", 0.4016, 0.5225, 0.3753], ["O", "2a", 0.1358, 0.6818, 0.2556], ["O", "2a", 0.1374, 0.336, 0.996], ["O", "2a", 0.1369, 0.6811, 0.7632], ["O", "2a", 0.1421, 0.3374, 0.4832], ["O", "2a", 0.3555, 0.1861, 0.764], ["O", "2a", 0.3626, 0.8375, 0.9937], ["O", "2a", 0.3623, 0.8464, 0.4903], ["F", "2a", 0.378, 0.1761, 0.2498]], "relaxed_in": "r²SCAN+U (U = 1.7 eV on Mn)", "starting_structure": "a calculated one from the Materials Project"}, "values": {"band_gap_eV": 0.26, "gap_type": "indirect", "valence_top_at": "near k = (0.17, 0, 0.09)", "conduction_bottom_at": "Γ", "least_direct_gap_eV": 0.34, "least_direct_gap_at": "near k = (0.08, 0, 0.09)", "sizes_of_the_largest_moments_within_atomic_spheres_μB": {"Mn": 3.19, "O": 0.12}}, "ground_state": {"method": "r²SCAN+U", "program": "dft", "energy_above_hull_meV_per_atom": 51, "band_gap_eV": 0.0, "magnetic_order": "ferromagnetic", "kind_of_order_is_decided_in_this_method": false}, "notes_on_the_results": {"notes": ["At their nearest, the two edges' k-points lie 0.21 Å⁻¹ apart.", "Both edges belong to the majority spin.", "The remaining notes are on the crystal's structure and ground state.", "The magnetic order is undecided, since the lowest states are too close to rank with confidence.", "The crystal comes out as a metal with its U, which suits insulators: a U favours moments, and an order of charges or orbitals that would open a gap can be missed."]}, "run_times": {"this_property": ["HSE06 single point with band energies, 5 runs (24 atoms, 64 k-points, spin-polarised): from 3.5 min (bands at 10 k-points) to 9.1 min (bands at 7 k-points) on 16 vCPUs (Intel Xeon), summing to 32 min.", "PBEsol+U single point, 6 runs (24 atoms, 12 k-points, spin-polarised): 11 to 22 s each on 4 vCPUs (Intel Xeon), summing to 1.7 min.", "PBEsol+U search for the lowest filling of the orbitals (24 atoms, 12 k-points, spin-polarised, light settings): 38 s on 4 vCPUs (Intel Xeon).", "Together these used 8.8 vCPU-hours."]}}